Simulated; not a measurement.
{"material": "amorphous Sb₃₁As₁₃Se₅₆", "nominal_atomic_percent": {"As": 13.0, "Sb": 31.0, "Se": 56.0}, "how_its_cells_were_made": "A learned potential (a NEP) cooled 6 melts of about 100 atoms (starting temperature 1200 K) at 0.7 K/ps, under 0.3 GPa, and another, PET-MAD, annealed them. VASP, in r²SCAN+rVV10 without spin, then relaxed each glass's atoms and volume at 0 K. The melts were cooled under a load, which was chosen to bring six trial glasses near their measured densities. So fast a quench leaves more disorder than a real glass has, and the composition may really crystallise or unmix.", "cell": "Number 1 of 6. One cell's values scatter about the glass's.", "atoms_in_the_cell": {"As": 13, "Sb": 31, "Se": 56}, "structure": {"method": "A learned potential's quench, last relaxed in r²SCAN+rVV10 by our DFT code.", "cubic_cell_side_angstrom": 14.382, "positions_angstrom": {"As": [[5.67, 5.48, 13.61], [9.86, 2.78, 10.15], [7.02, 0.66, 8.38], [2.19, 13.41, 7.39], [11.03, 11.31, 5.85], [9.83, 14.23, 2.58], [11.38, 5.21, 0.85], [8.03, 3.65, 2.6], [13.44, 4.31, 14.08], [5.81, 7.21, 1.06], [7.79, 2.81, 11.49], [13.33, 14.08, 6.29], [2.51, 13.07, 11.61]], "Sb": [[2.25, 14.21, 0.16], [6.92, 5.89, 11.22], [7.21, 8.63, 8.4], [10.58, 14.05, 8.31], [11.06, 2.89, 5.29], [12.68, 6.01, 3.18], [2.67, 10.77, 0.12], [5.98, 12.47, 12.88], [3.7, 3.35, 0.26], [0.37, 7.97, 0.78], [9.89, 12.89, 13.54], [13.37, 13.14, 10.89], [12.22, 8.29, 12.05], [8.63, 4.71, 0.16], [3.26, 6.57, 4.19], [2.25, 1.22, 10.49], [8.22, 9.37, 13.06], [0.27, 3.8, 6.89], [5.31, 1.18, 4.02], [10.02, 8.47, 3.85], [10.96, 7.55, 8.42], [3.5, 6.17, 12.07], [13.75, 1.9, 1.07], [13.29, 11.37, 1.88], [4.27, 3.96, 6.81], [0.94, 7.69, 8.2], [7.62, 6.1, 5.44], [6.8, 12.06, 2.86], [13.19, 5.07, 10.33], [2.48, 11.29, 3.04], [3.97, 9.94, 6.5]], "Se": [[8.18, 7.28, 1.33], [1.97, 1.94, 1.89], [4.03, 12.52, 6.07], [1.39, 9.77, 6.66], [4.47, 11.99, 10.8], [7.98, 13.65, 0.93], [0.51, 13.28, 2.45], [8.78, 2.11, 13.51], [4.4, 9.38, 3.99], [9.53, 9.65, 9.0], [5.14, 5.53, 2.7], [2.9, 8.17, 0.33], [10.02, 11.25, 3.65], [14.15, 6.35, 6.33], [11.63, 13.89, 0.94], [0.71, 5.74, 2.12], [4.28, 1.18, 13.35], [7.39, 14.04, 4.52], [1.18, 0.33, 5.61], [8.23, 12.97, 8.16], [6.43, 2.95, 5.7], [10.08, 2.29, 2.26], [0.1, 10.88, 13.91], [0.24, 0.86, 13.22], [11.48, 7.52, 0.21], [3.62, 0.71, 8.3], [6.09, 8.35, 10.79], [11.92, 11.95, 9.07], [10.22, 10.5, 0.05], [12.23, 3.05, 7.64], [8.02, 11.56, 11.52], [12.08, 0.55, 4.46], [2.81, 3.9, 4.7], [13.22, 3.64, 4.02], [13.16, 8.91, 9.14], [6.33, 2.17, 1.79], [10.56, 0.55, 10.74], [10.24, 5.86, 5.05], [7.76, 8.69, 5.1], [4.58, 13.15, 2.13], [6.12, 10.29, 0.0], [1.05, 11.59, 10.45], [0.36, 9.38, 3.07], [14.3, 0.72, 9.46], [1.96, 4.27, 12.93], [13.32, 11.85, 5.35], [8.7, 2.42, 8.08], [12.5, 3.28, 12.15], [8.01, 6.17, 8.12], [14.32, 6.75, 11.97], [11.71, 8.99, 5.8], [6.69, 0.79, 10.78], [1.15, 4.29, 9.34], [4.82, 4.68, 10.33], [4.66, 6.57, 6.45], [10.52, 6.67, 11.02]]}}, "density": {"method": "The volume that VASP's r²SCAN+rVV10 gave after the learned potential's quench.", "known_error": "It was about 4% under the measured density in 32 chalcogenide glasses and films.", "g_per_cm3": 5.12}, "thermal_conductivity": {"method": "Calculated by the harmonic theory of Allen and Feldman, in r²SCAN+rVV10 without spin, by our plane-wave PAW DFT code. That relaxed the cell's atoms again at its volume, to 0.003 eV/Å, and found its force constants by perturbation theory, at 300 eV and Γ. They were interpolated to 4×4×4 wavevectors, with the long-ranged forces of the Born charges. A mode's diffusivity sums its couplings to the others by the heat flux, and we gave that sum's delta function a Gaussian's standard deviation of 0.34 meV, which is four spacings of the lower half of the modes. The modes have Bose–Einstein statistics, and the structure is frozen at every temperature. Anharmonicity, the long free paths of sound waves, any electrons' heat and a film's interfaces are left out.", "known_error": "It usually reads low, and it failed its check on changes. For about 35 chalcogenide glasses and films at room temperature, it gave a median of about 0.75 of the measured value, and 0.6 to 1.15 for eight in ten. Most bulk selenides read about 0.7, as did Ge₂Sb₂Te₅, the best-measured film, while one laboratory's films and two Te-rich glasses mostly read high. It followed the changes among bulk Ge–Ga–Se glasses, but among like tellurides it did worse than assuming none. Other temperatures are unchecked, and many such glasses soften or crystallise below 600 K.", "at_300_k_w_per_m_k": 0.171, "along_x_y_and_z_at_300_k_w_per_m_k": [0.177, 0.184, 0.152], "by_temperature_w_per_m_k": {"100 K": 0.153, "150 K": 0.163, "200 K": 0.167, "250 K": 0.17, "300 K": 0.171, "400 K": 0.172, "500 K": 0.172, "600 K": 0.173}}, "dielectric_response": {"method": "Perturbation theory in r²SCAN+rVV10 by our DFT code, on one shifted k-point, with the ions' part from the harmonic modes at Γ. One soft mode can dominate that part in a cell.", "known_error": "These weren't checked against measurements, and defect levels in a quenched cell's gap can inflate them. In 99 chalcogenide cells the electronic constant was a median 6% above that of a method in VASP, and the static one 9%. In this cell, the program warned that the k-points may be too few for this response.", "electronic_dielectric_constant": 11.5, "static_dielectric_constant": 26.8, "mean_born_charges_e": {"As": 1.21, "Sb": 3.17, "Se": -2.03}}, "run_times": ["r²SCAN+rVV10 relaxation, perturbation theory with a field and Allen–Feldman sums in our DFT code (100 atoms): 1,129 s on 16 vCPUs (AMD EPYC)."]}